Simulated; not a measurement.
{"reaction": "[TeO(OH)₂(H₂O)₂] + C₆H₈O₇ ⇌ [Te(C₆H₆O₇)(OH)₂(H₂O)] + 2 H₂O", "what": "Exchange of hydroxide, oxide or water for C₆H₈O₇, to give Te(IV) with 1 × citrate, at a net charge of 0", "ligand": {"name": "citrate", "as_a_neutral_molecule": "C₆H₈O₇", "SMILES_without_its_movable_protons,_and_with_its_donors_numbered": "[O-:1]C(CC([O-:4])=[O:5])(CC([O-:6])=[O:7])C([O-:2])=[O:3]"}, "about": "An equilibrium in water at 25 °C and infinite dilution, of the sort that decides what wet etches, cleans and polishes dissolve and keep in solution. A complex here has one central atom, and is given in its lowest form found, with whatever number of bound waters that has. Ions and ligands are crossed to fill series, so many of these species would really precipitate, polymerise or react further, or form too slowly to be seen, and none of that is considered.", "series": ["Exchange of hydroxide, oxide or water for C₆H₈O₇, to give M(IV) with 1 × citrate, at a net charge of 0", "Exchange of hydroxide, oxide or water for L, with a charge of 0, to give Te(IV) with 1 × L, at a net charge of 0", "Exchange of hydroxide, oxide or water for C₆H₈O₇, to give Te(IV) with n × citrate, at a net charge of 0", "Exchange of hydroxide, oxide or water for C₆H₈O₇, to give Te(IV) with 1 × citrate, at a net charge of q"], "method": {"solvent": "There are two models of the water, both inside a continuum. The fuller one gives each solute 12 explicit outer waters, beyond any that are bound to its centre. The other has no outer waters. The continuum has no hydrogen bonds, and hydrates small or highly charged ions too weakly, so without outer waters a reaction that neutralises charge is often too favourable by many powers of ten.", "structures": "The learned potential OrbMol-v2, with a cheap continuum and corrections from DFT, searched the number of bound waters, the donors, the protons' places, the shape and the conformation. The lowest forms were then relaxed in B3LYP-D4 by PySCF, in C-PCM water with SMD's radii, with def2-SVP on H to F, def2-TZVP on heavier atoms (less the main groups' f functions), and diffuse functions on N, chalcogens and halogens. They were ranked by their free energy in ωB97M-V, the main method, less 8 kJ/mol for each bound water, which is our estimate of its gain from outer waters. The lowest was given outer waters, as were any close second and any likely form with one or two more bound waters, which may last only among outer ones. The lowest of those was then taken, by that method and the potential's vibrations, or by DFT's own where those were in doubt. It's used in every method. The model with no outer waters uses the form from which that cluster was begun, which needn't be its own lowest. Except under its clusters, a species is described below as it is with no outer waters.", "outer_waters": "The learned potential searched about 250 arrangements of the outer waters on that form, and B3LYP-D4 relaxed the whole of the likeliest cluster in which the solute keeps its protons and ligands. Its vibrations are from one-sided differences of DFT's forces, less the potential's estimate of their anharmonic error. A solute X has the chemical potential of X(H₂O)₁₂, less that of (H₂O)₁₂ at a twelfth of the liquid's concentration. One minimum so stands for the liquid's many arrangements. Bound waters may come off as it relaxes, which leaves more than 12 outer ones, and those further ones are subtracted at water's own chemical potential. The solute's conformation isn't searched again among the waters, so it may keep an inner hydrogen bond that they would really open. A free ligand, or an ion with only water's ligands, usually has the mean of two or three independent searches. Any CCSD(T) value with outer waters is ωB97M-V's, plus what CCSD(T) changes in the reaction without them, in which each proton is for this counted as H₃O⁺ less H₂O. There is none if a species has another form among the waters.", "free_energies": "All methods share the terms for nuclear motion: a rigid rotor with B3LYP-D4's unscaled harmonic vibrations, from differences of its forces, with Grimme's free-rotor entropy for modes under about 100 cm⁻¹. Small imaginary wavenumbers, which waters' nearly free turns often give, count as real. The terms include the spin's multiplicity and the symmetry number, which for a complex and its clusters is that of its donors on the nearest ideal polyhedron, halved if it's chiral and its ligand isn't. A linear complex has the whole molecule's, if that is larger. Other forms, conformers and orbital degeneracy aren't counted. Solutes are at 1 mol/L, and water is the pure liquid.", "open_forms": "Where one of the free ligand's lowest forms was closed by a hydrogen bond from an acidic OH, its open conformers were searched too, and the lowest was also given outer waters, unless it lay far higher.", "energies": "Final energies are single points by PySCF, in the def2-TZVPD basis with density fitting, in SMD's continuum of water at 25 °C, with SMD18's radii for Br and I and at least 2 Å for each metal. Elements past Kr have def2's scalar-relativistic core potentials, and there is no other relativity, no spin–orbit coupling and no counterpoise correction. The second continuum is C-PCM, with 1.2 times the van der Waals radii (1.32 Å for H, and at least 2.4 Å for metals) and no surface tensions. The values in a vacuum are on the same structures. There most ions with two or more negative charges don't bind their last electrons, which only the basis holds in.", "water": "With outer waters, a water molecule's chemical potential is the step from (H₂O)₁₂ to (H₂O)₁₃, by the means of about 16 searches of each. Without them, it's that of one molecule in the continuum, at 55.34 mol/L.", "properties": "Charges, spins and Wiberg's bond orders are of ωB97M-V's orbitals in SMD, in intrinsic atomic orbitals that are built on the free atoms' Hartree–Fock orbitals. The frontier levels are that calculation's too, where the lowest empty one is often a diffuse state, and the dipole is about the centre of mass.", "tests": "Of 464 species that were searched again with twice the starts, 13 came out over 14 kJ/mol lower with outer waters, which is 2.5 powers of ten in a constant, and 13 as much higher. The largest fall was 25 kJ/mol. Of 925 searches of outer waters on ions that had several, 1 ended over 25 kJ/mol above their middle one, or the lower of two. Such a stray is left out, but wouldn't be noticed in a complex with a ligand, which nearly always has only one. In 189 reactions with no outer waters, ωB97M-V/def2-QZVPPD was 2.9 kJ/mol from the main method on average (4.2% of their free energies' mean size). In 189 reactions with no outer waters, ωB97M-V by Psi4 was 0.9 kJ/mol from the main method on average (1.3% of their free energies' mean size).", "runs": "The runs below include those on rival forms, whose warnings needn't apply to the forms that are used."}, "results": [{"model": "with 12 outer waters", "equation": "[TeO(OH)₂(H₂O)₂] + C₆H₈O₇ ⇌ [Te(C₆H₆O₇)(OH)₂(H₂O)] + 2 H₂O", "known_error": "We found too few measured constants of this sort to check it. As a rough guide, this is the check of our binding constants. Against 553 binding constants that were measured, or follow from measured constants, ωB97M-V's values with 12 outer waters were 2.5 powers of ten off on average (50% of their mean size), with a mean error of +1.8.", "scatter": "Independent searches of one solute's outer waters scatter by about 6 kJ/mol, which here is a standard deviation of about 1.4 in the value.", "log₁₀ K of exchange": {"ωB97M-V": 5.6, "PBE0-D3(BJ)": 5.4, "r²SCAN-D4": 4.5}, "agreement": "The 3 methods agree in sign, and span 1.1, or 20% of ωB97M-V's value. They share the structures and the model of the water, whose errors aren't in that spread."}, {"model": "with no outer waters", "equation": "[TeO(OH)₂(H₂O)] + C₆H₈O₇ ⇌ [Te(C₆H₆O₇)(OH)₂(H₂O)] + H₂O", "known_error": "We found too few measured constants of this sort to check it. As a rough guide, this is the check of our binding constants. Against 553 binding constants that were measured, or follow from measured constants, ωB97M-V's values with no outer waters were 9.3 powers of ten off on average (185% of their mean size), with a mean error of +9.3.", "log₁₀ K of exchange": {"ωB97M-V": 4.8, "PBE0-D3(BJ)": 5.6, "r²SCAN-D4": 5.5, "LC-ωPBE-D3(BJ)": 5.7}, "agreement": "The 4 methods agree in sign, and span 0.9, or 19% of ωB97M-V's value. They share the structures and the model of the water, whose errors aren't in that spread.", "in_another_continuum": {"ωB97M-V in C-PCM": 6.4}}], "free_energy's_parts_kJ_per_mol": {"ωB97M-V energy in a vacuum": -66.1, "ωB97M-V SMD solvation": 11.5, "B3LYP-D4 nuclear motion, with spin and symmetry": 27.5, "total with no outer waters": -27.1, "ωB97M-V change to the model with outer waters": -5.1, "total with 12 outer waters": -32.2}, "species": [{"species": "[TeO(OH)₂(H₂O)]", "spin": "singlet", "coordination_number": 4, "shape": "seesaw", "opposite_each_other": ["H₂O and OH"], "bonds_to_the_centre": [{"donor": "O", "B3LYP-D4_lengths_Å": [1.839], "ωB97M-V_bond_orders": [1.16]}, {"donor": "OH", "B3LYP-D4_lengths_Å": [1.991, 2.003], "ωB97M-V_bond_orders": [0.7, 0.67]}, {"donor": "H₂O", "B3LYP-D4_lengths_Å": [2.674], "ωB97M-V_bond_orders": [0.1]}], "ωB97M-V_charges_e": {"Te": 2.05, "OH, on average": -0.5, "O": -1.12, "H₂O": 0.07}, "most_positive_proton": {"on": "O", "ωB97M-V_charge_e": 0.423, "B3LYP-D4_bond_length_Å": 0.972}, "ωB97M-V_levels_eV": {"highest filled": -10.32, "lowest empty": 0.553}, "ωB97M-V_dipole_D": 5.35, "ωB97M-V_SMD_solvation_energy_kJ_per_mol": -122.1, "B3LYP-D4_zero_point_energy_kJ_per_mol": 134.7, "symmetry_number": 0.5, "searched": {"relaxations by the learned potential": 264, "constitutions ranked by DFT": 13, "forms that DFT began to relax": 9}, "other_forms": [{"form": "[TeO(OH)₂]", "spin": "singlet", "shape": "trigonal pyramidal", "donors": {"OH": 2, "O": 1}, "free_energy_above_it_with_no_outer_waters_kJ_per_mol": {"ωB97M-V": -7.1, "PBE0-D3(BJ)": -7.2, "r²SCAN-D4": -5.8, "LC-ωPBE-D3(BJ)": -8.9}}, {"form": "[Te(OH)₄]", "spin": "singlet", "shape": "seesaw", "donors": {"OH": 4}, "free_energy_above_it_with_no_outer_waters_kJ_per_mol": {"ωB97M-V": 0.7, "PBE0-D3(BJ)": 0.6, "r²SCAN-D4": -2.0, "LC-ωPBE-D3(BJ)": 0.2}}], "forms_compared_with_outer_waters": {"about": "Each is from its own search, and as DFT left it. Their free energies are by ωB97M-V and the learned potential's vibrations, and are unsure by about 10 kJ/mol. ", "forms": [{"form": "[TeO(OH)₂(H₂O)₂]", "spin": "singlet", "shape": "square pyramidal", "free_energy_kJ_per_mol": 0}, {"form": "[Te(OH)₄(H₂O)]", "spin": "singlet", "shape": "square pyramidal", "donors": {"OH": 4, "H₂O": 1}, "free_energy_kJ_per_mol": 9}]}, "its_clusters_with_outer_waters": [{"its_form_in_this_cluster": {"form": "[TeO(OH)₂(H₂O)₂]", "spin": "singlet", "shape": "square pyramidal", "donors": {"OH": 2, "O": 1, "H₂O": 2}}, "hydrogen_bonds_given_to_the_outer_waters": 6, "hydrogen_bonds_taken_from_them": 5, "ωB97M-V_charge_on_them_e": -0.01, "B3LYP-D4_bonds_to_the_centre_Å": {"O": [1.881], "OH": [1.969, 2.017], "H₂O": [2.571, 2.774]}, "ωB97M-V_chemical_potential_less_that_with_no_outer_waters_kJ_per_mol": 10.4}, {"hydrogen_bonds_given_to_the_outer_waters": 4, "hydrogen_bonds_taken_from_them": 4, "ωB97M-V_charge_on_them_e": 0.01, "B3LYP-D4_bonds_to_the_centre_Å": {"O": [1.868], "OH": [1.957, 2.001], "H₂O": [2.515]}, "ωB97M-V_chemical_potential_less_that_with_no_outer_waters_kJ_per_mol": -7.3}]}, {"species": "C₆H₈O₇", "spin": "singlet", "the_ligands'_movable_protons_are_on": {"alcohol O": 1, "carboxyl O (like atom 4)": 2, "carboxyl O (like atom 2)": 1}, "most_positive_proton": {"on": "O", "ωB97M-V_charge_e": 0.437, "B3LYP-D4_bond_length_Å": 0.977}, "ωB97M-V_most_negative_donor's_charge_e": -0.63, "ωB97M-V_levels_eV": {"highest filled": -10.718, "lowest empty": 0.805}, "ωB97M-V_dipole_D": 6.27, "ωB97M-V_SMD_solvation_energy_kJ_per_mol": -93.7, "B3LYP-D4_zero_point_energy_kJ_per_mol": 398.0, "symmetry_number": 1, "searched": {"relaxations by the learned potential": 528, "constitutions ranked by DFT": 5, "forms that DFT began to relax": 12}, "other_forms": [{"form": "C₆H₈O₇", "spin": "singlet", "the_ligands'_movable_protons_are_on": {"alcohol O": 1, "carboxyl O (like atom 4)": 2, "carboxyl O (like atom 2)": 1}, "conformation": "closed by a hydrogen bond from an acidic OH to another of its oxygens", "free_energy_above_it_with_no_outer_waters_kJ_per_mol": {"ωB97M-V": 4.2, "PBE0-D3(BJ)": 1.1, "r²SCAN-D4": 2.1, "LC-ωPBE-D3(BJ)": 2.2}}], "forms_compared_with_outer_waters": {"about": "Each is from its own search, and as DFT left it. Their free energies are by ωB97M-V and the learned potential's vibrations, and are unsure by about 10 kJ/mol. ", "forms": [{"form": "C₆H₈O₇", "spin": "singlet", "the_ligands'_movable_protons_are_on": {"alcohol O": 1, "carboxyl O (like atom 4)": 2, "carboxyl O (like atom 2)": 1}, "free_energy_kJ_per_mol": 0}, {"form": "C₆H₈O₇", "spin": "singlet", "the_ligands'_movable_protons_are_on": {"alcohol O": 1, "carboxyl O (like atom 4)": 2, "carboxyl O (like atom 2)": 1}, "conformation": "closed by a hydrogen bond from an acidic OH to another of its oxygens", "free_energy_kJ_per_mol": 3}]}, "its_clusters_with_outer_waters": [{"hydrogen_bonds_given_to_the_outer_waters": 3, "hydrogen_bonds_taken_from_them": 6, "ωB97M-V_charge_on_them_e": 0.13, "ωB97M-V_chemical_potential_less_that_with_no_outer_waters_kJ_per_mol": -11.0}, {"hydrogen_bonds_given_to_the_outer_waters": 3, "hydrogen_bonds_taken_from_them": 5, "ωB97M-V_charge_on_them_e": 0.15, "ωB97M-V_chemical_potential_less_that_with_no_outer_waters_kJ_per_mol": -15.3}, {"hydrogen_bonds_given_to_the_outer_waters": 3, "hydrogen_bonds_taken_from_them": 6, "ωB97M-V_charge_on_them_e": 0.14, "ωB97M-V_chemical_potential_less_that_with_no_outer_waters_kJ_per_mol": -0.6}]}, {"species": "[Te(C₆H₆O₇)(OH)₂(H₂O)]", "spin": "singlet", "coordination_number": 6, "shape": "distorted octahedral", "opposite_each_other": ["H₂O and alcohol O of C₆H₆O₇", "OH and carboxyl O (like atom 2) of C₆H₆O₇", "OH and carboxyl O (like atom 4) of C₆H₆O₇"], "bonds_to_the_centre": [{"donor": "alcohol O of C₆H₆O₇", "B3LYP-D4_lengths_Å": [2.016], "ωB97M-V_bond_orders": [0.62]}, {"donor": "carboxyl O (like atom 2) of C₆H₆O₇", "B3LYP-D4_lengths_Å": [2.269], "ωB97M-V_bond_orders": [0.32]}, {"donor": "carboxyl O (like atom 4) of C₆H₆O₇", "B3LYP-D4_lengths_Å": [2.829], "ωB97M-V_bond_orders": [0.05]}, {"donor": "OH", "B3LYP-D4_lengths_Å": [1.965, 1.99], "ωB97M-V_bond_orders": [0.75, 0.7]}, {"donor": "H₂O", "B3LYP-D4_lengths_Å": [2.697], "ωB97M-V_bond_orders": [0.1]}], "ωB97M-V_charges_e": {"Te": 2.12, "C₆H₆O₇": -1.24, "H₂O": 0.07, "OH, on average": -0.47}, "the_ligands'_movable_protons_are_on": {"carboxyl O (like atom 4)": 2}, "most_positive_proton": {"on": "O", "ωB97M-V_charge_e": 0.434, "B3LYP-D4_bond_length_Å": 0.977}, "ωB97M-V_levels_eV": {"highest filled": -10.252, "lowest empty": 0.515}, "ωB97M-V_dipole_D": 14.64, "ωB97M-V_SMD_solvation_energy_kJ_per_mol": -173.5, "B3LYP-D4_zero_point_energy_kJ_per_mol": 472.8, "symmetry_number": 0.5, "searched": {"relaxations by the learned potential": 308, "constitutions ranked by DFT": 32, "forms that DFT began to relax": 9}, "other_forms": [{"form": "[Te(C₆H₆O₇)(OH)₂]", "spin": "singlet", "shape": "square pyramidal", "donors": {"alcohol O of C₆H₆O₇": 1, "carboxyl O (like atom 4) of C₆H₆O₇": 1, "carboxyl O (like atom 2) of C₆H₆O₇": 1, "OH": 2}, "the_ligands'_movable_protons_are_on": {"carboxyl O (like atom 4)": 2}, "free_energy_above_it_with_no_outer_waters_kJ_per_mol": {"ωB97M-V": -20.6, "PBE0-D3(BJ)": -16.9, "r²SCAN-D4": -16.3, "LC-ωPBE-D3(BJ)": -21.7}}], "B3LYP-D4_harmonic_wavenumbers_cm⁻¹": "36 43 49 55 63 75 77 107 119 128 134 156 167 191 213 217 223 230 236 270 288 295 330 331 374 394 423 484 514 536 563 572 580 595 616 670 687 737 797 822 844 885 902 935 938 950 998 1069 1088 1154 1186 1207 1271 1295 1303 1340 1364 1378 1382 1406 1429 1568 1678 1731 1761 3064 3068 3126 3165 3432 3687 3724 3733 3751 3831", "B3LYP-D4_atoms_Å": "Te 0.000 0.000 0.000; O -0.700 1.713 0.801; C -2.087 2.024 0.680; C -2.828 1.646 1.973; C -2.774 0.189 2.343; O -2.106 -0.660 1.770; O -3.536 -0.096 3.393; C -2.227 3.551 0.492; C -1.448 4.172 -0.650; O -0.177 3.801 -0.780; O -1.916 5.015 -1.394; C -2.706 1.276 -0.538; O -1.936 0.417 -1.109; O -3.862 1.523 -0.882; H -2.389 2.213 2.811; H -3.883 1.949 1.910; H -1.861 4.034 1.413; H -3.285 3.810 0.374; O 1.644 -1.934 -0.914; O 0.790 0.855 -1.583; O 1.666 0.452 0.990; H 1.814 -2.569 -0.200; H -3.457 -1.043 3.618; H 0.086 1.089 -2.216; H 1.774 1.414 1.101; H 0.012 3.056 -0.159; H 2.513 -1.547 -1.111", "its_clusters_with_outer_waters": [{"hydrogen_bonds_given_to_the_outer_waters": 6, "hydrogen_bonds_taken_from_them": 7, "ωB97M-V_charge_on_them_e": 0.12, "B3LYP-D4_bonds_to_the_centre_Å": {"alcohol O of C₆H₆O₇": [2.012], "carboxyl O (like atom 2) of C₆H₆O₇": [2.316], "carboxyl O (like atom 4) of C₆H₆O₇": [2.848], "OH": [1.947, 1.982], "H₂O": [2.622]}, "ωB97M-V_chemical_potential_less_that_with_no_outer_waters_kJ_per_mol": -21.5}], "the_first_cluster's_B3LYP-D4_atoms_Å": "Te 0.000 0.000 0.000; O -0.713 1.699 0.809; C -2.072 2.066 0.625; C -2.840 1.811 1.931; C -2.875 0.351 2.304; O -2.258 -0.500 1.663; O -3.611 0.065 3.348; C -2.116 3.573 0.276; C -1.376 3.872 -1.014; O -0.120 4.254 -0.958; O -1.925 3.742 -2.106; C -2.708 1.245 -0.534; O -1.924 0.490 -1.193; O -3.927 1.349 -0.755; H -2.353 2.365 2.749; H -3.872 2.183 1.864; H -1.681 4.130 1.117; H -3.161 3.881 0.147; O 1.252 -2.032 -1.085; O 0.954 0.943 -1.411; O 1.550 0.234 1.213; H 1.013 -2.719 -0.414; H -3.621 -0.940 3.538; H 0.385 1.259 -2.180; H 2.125 1.030 1.054; H 0.318 4.164 -0.042; H 2.232 -1.947 -1.040; O 3.703 0.953 -1.579; H 3.934 0.033 -1.317; H 2.722 0.930 -1.643; O 0.457 -3.778 0.887; H 0.996 -3.552 1.661; H -0.475 -3.585 1.159; O 3.997 -1.685 -0.734; H 4.635 -2.358 -1.014; H 3.905 -1.778 0.248; O 3.321 2.272 0.744; H 3.614 1.859 -0.113; H 4.087 2.243 1.337; O -2.161 -3.207 1.602; H -2.727 -3.368 0.806; H -2.121 -2.225 1.647; O -5.830 3.122 0.218; H -6.566 2.549 0.479; H -5.127 2.501 -0.080; O -0.354 1.884 -3.522; H -0.906 2.621 -3.183; H 0.297 2.304 -4.105; O 3.254 -1.785 1.872; H 2.601 -1.061 1.704; H 3.842 -1.444 2.562; O 1.051 3.753 1.304; H 1.930 3.375 1.076; H 0.487 2.955 1.404; O -3.661 -2.495 3.851; H -4.568 -2.839 3.860; H -3.218 -2.937 3.087; O -3.693 -3.439 -0.671; H -4.170 -2.597 -0.876; H -4.388 -4.113 -0.622; O -5.086 -1.126 -1.276; H -5.370 -1.154 -2.202; H -4.668 -0.241 -1.166"}], "run_times": ["a search by a learned potential (OrbMol-v2, with a cheap continuum), with single points by B3LYP-D4 in C-PCM water in PySCF, 2 runs (3 to 9 atoms): 18 to 69 s each on 8 vCPUs (AMD EPYC).", "relaxation of the likeliest forms by B3LYP-D4 in C-PCM water, in PySCF, 2 runs (3 to 9 atoms): 17 to 169 s each on 4 vCPUs (AMD EPYC).", "a search by a learned potential (OrbMol-v2, with a cheap continuum), with single points and forces by B3LYP-D4 in C-PCM water in PySCF (15 atoms): 147 s on 8 vCPUs (AMD EPYC).", "relaxation of the likeliest forms by B3LYP-D4 in C-PCM water, in PySCF, 3 runs (15 to 21 atoms): 243 to 549 s each on 8 vCPUs (AMD EPYC).", "vibrations by B3LYP-D4 in C-PCM water, in PySCF, 4 runs (3 to 9 atoms): 5 to 200 s each on 4 vCPUs (AMD EPYC, Intel Xeon).", "def2-TZVPD single points in PySCF, in four functionals in SMD water, and in ωB97M-V also in C-PCM and a vacuum, 15 runs (3 to 21 atoms): 11 to 1,113 s each on 4 vCPUs (AMD EPYC, Intel Xeon).", "a search for forms with more bound waters by a learned potential (OrbMol-v2, with a cheap continuum), with single points by B3LYP-D4 in C-PCM water in PySCF (15 atoms): 74 s on 8 vCPUs (AMD EPYC).", "a search of outer waters by a learned potential (OrbMol-v2, with a cheap continuum), 14 runs (45 to 63 atoms): 521 to 2,118 s each on 32 vCPUs (AMD EPYC, Intel Xeon).", "relaxation with outer waters by B3LYP-D4 in C-PCM water, in PySCF, 12 runs (45 to 57 atoms): 324 to 1,266 s each on 16 vCPUs (AMD EPYC, Intel Xeon).", "def2-TZVPD single points in PySCF, in three functionals in SMD water, 6 runs (45 to 48 atoms): 617 to 904 s each on 16 vCPUs (AMD EPYC).", "vibrations with outer waters by B3LYP-D4 in C-PCM water, in PySCF, 17 runs (48 to 63 atoms): 1,171 to 7,429 s each on 32 vCPUs (AMD EPYC, Intel Xeon).", "a search by a learned potential (OrbMol-v2, with a cheap continuum), with single points by B3LYP-D4 in C-PCM water in PySCF (21 atoms): 308 s on 16 vCPUs (AMD EPYC).", "a search by a learned potential (OrbMol-v2, with a cheap continuum), with single points and forces by B3LYP-D4 in C-PCM water in PySCF, 2 runs (21 to 33 atoms): 368 to 964 s each on 16 vCPUs (AMD EPYC, Intel Xeon).", "vibrations by B3LYP-D4 in C-PCM water, in PySCF, 4 runs (21 to 27 atoms): 385 to 1,586 s each on 16 vCPUs (AMD EPYC).", "def2-TZVPD single points in PySCF, in three functionals in SMD water, 8 runs (57 to 63 atoms): 830 to 2,047 s each on 32 vCPUs (AMD EPYC, Intel Xeon).", "relaxation of the likeliest forms by B3LYP-D4 in C-PCM water, in PySCF (30 atoms): 1,235 s on 16 vCPUs (Intel Xeon).", "def2-TZVPD single points in PySCF, in four functionals in SMD water, and in ωB97M-V also in C-PCM and a vacuum, 3 runs (24 to 27 atoms): 870 to 1,359 s each on 8 vCPUs (Intel Xeon).", "relaxation with outer waters by B3LYP-D4 in C-PCM water, in PySCF, 2 runs (60 to 63 atoms): 1,627 to 2,786 s each on 32 vCPUs (AMD EPYC, Intel Xeon)."]}